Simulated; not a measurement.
{"formula": "TlAgV2O6", "space_group": "C2/c", "property": "effective masses", "method": {"name": "r²SCAN without spin–orbit coupling or phonons, as the bare bands' conductivity masses, averaged over each edge's carriers at 300 K", "program": "The DFT code and BoltzTraP2 26.3.1"}, "notes": ["A carrier's mass is the harmonic mean over directions.", "The distance to the next band is the least at one k-point, among the states within 0.1 eV of the edge.", "Spin–orbit coupling on its heavy atoms can change the masses markedly.", "Coordinates of k are in the reciprocal axes of the conventional cell.", "The remaining notes are on the crystal's structure and ground state.", "r²SCAN puts Cu's and Ag's filled d levels too high, so such a compound's gap is typically 0.8 to 1.5 eV too narrow, and can close."], "caution": "Some of these results are doubtful; see the notes after them.", "values": {"electron_mass_mₑ": 11, "electron_masses_by_direction_mₑ": {"at 8° from [101]": 7.4, "at 26° from [10−1]": 11, "along b": 20}, "electron_density_of_states_mass_mₑ": 14, "effective_density_of_conduction_states_at_300_K_per_cm3": 1.4e+21, "conduction_bottom_at": "near k = (0.55, 0, −0.23)", "distance_to_the_next_conduction_band_eV": 0.0, "hole_mass_mₑ": 14, "hole_masses_by_direction_mₑ": {"at 4° from the normal to the bc plane": 10, "along b": 15, "at 4° from c": 19}, "hole_density_of_states_mass_mₑ": 16, "effective_density_of_valence_states_at_300_K_per_cm3": 1.6e+21, "valence_top_at": "zone-boundary point k = (1, 0, 0)", "distance_to_the_next_valence_band_eV": 0.0}, "structure": {"cell": {"a": 10.743, "b": 10.184, "c": 5.839, "beta": 103.48}, "sites": [["Tl", "4e", 0, 0.2142, 0.25], ["Ag", "4e", 0, 0.6063, 0.25], ["V", "8f", 0.2139, 0.0822, 0.7834], ["O", "8f", 0.127, 0.4234, 0.1501], ["O", "8f", 0.1553, 0.0115, 0.0198], ["O", "8f", 0.1628, 0.2339, 0.7308]], "relaxed_in": "r²SCAN", "starting_structure": "a measured one from the Crystallography Open Database"}, "ground_state": {"method": "r²SCAN", "program": "dft", "energy_above_hull_meV_per_atom": 0, "magnetic_order": "none"}, "notes_on_the_results": {"on_the_method": {"known_error": "We have no test on bands as narrow as its electrons' and holes', whose masses depend strongly on the functional, and whose real carriers often hop as small polarons."}}, "run_times": {"this_property": ["r²SCAN single point with band energies, 5 runs (20 atoms, 36 k-points): from 7 s (bands at 55 k-points) to 33 s (bands at 320 k-points) on 16 vCPUs (AMD EPYC), summing to 2.0 min.", "r²SCAN single point with band energies (20 atoms, 36 k-points, bands at 1 k-point): 11 s on 4 vCPUs (AMD EPYC).", "BoltzTraP2, band interpolation and Boltzmann transport (20 atoms, 9 bands, 548 irreducible k-points): 8 s on 4 vCPUs (AMD EPYC).", "Together these used 34 vCPU-minutes."]}}